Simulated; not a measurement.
{"formula": "Fr3InGa8", "space_group": "I-4m2", "property": "electric field gradients and quadrupole couplings", "method": {"name": "r²SCAN", "program": "dft", "known_error": "In our tests on 74 crystals, 83 quadrupole couplings of various elements lay typically 10% from the measured ones, and within 25% four times in five, though small ones can be far off."}, "notes": ["The gradients are for atoms at rest. Vzz is the tensor's principal value of largest size. A coupling is the size of eQVzz/h, for the isotope's tabulated quadrupole moment Q (Stone, IAEA, INDC(NDS)-0833, 2021). A site's number counts its element's sites in the structure's order.", "Spin–orbit coupling is left out, which can move the gradients at and beside In. In our tests it moved some heavy elements' by next to nothing, and Bi's in Bi₂Se₃ by over half.", "We haven't compared a gradient at Fr1 and Fr2 with measurement, so the known error doesn't cover it.", "The remaining notes are on the crystal's structure and ground state.", "Nearly all the compounds of Fr from which the hull is built are copies of like elements' compounds, so a missing competing phase is likelier than usual."], "caution": "Some of these results are doubtful; see the notes after them.", "values": {"sites": {"Fr1": {"Vzz_1e21_V_per_m2": -13.4, "asymmetry": 0.0}, "Fr2": {"Vzz_1e21_V_per_m2": -16.3, "asymmetry": 0.37}, "In": {"Vzz_1e21_V_per_m2": -2.93, "asymmetry": 0.0, "isotope": "115In", "quadrupole_coupling_size_MHz": 54.6, "highest_NQR_line_MHz": 9.11}, "Ga1": {"Vzz_1e21_V_per_m2": -5.02, "asymmetry": 0.82, "Vzz_axis": "towards a neighbouring Ga", "isotope": "69Ga", "quadrupole_coupling_size_MHz": 20.8, "highest_NQR_line_MHz": 11.5}, "Ga2": {"Vzz_1e21_V_per_m2": 9.54, "asymmetry": 0.2, "Vzz_axis": "at right angles to c", "isotope": "69Ga", "quadrupole_coupling_size_MHz": 39.4, "highest_NQR_line_MHz": 19.8}}}, "structure": {"cell": {"a": 6.549, "c": 15.798}, "sites": [["Fr", "2a", 0, 0, 0], ["Fr", "4f", 0, 0.5, 0.1292], ["In", "2b", 0, 0, 0.5], ["Ga", "8i", 0.2085, 0, 0.2254], ["Ga", "8i", 0.3123, 0, 0.3816]], "relaxed_in": "r²SCAN", "starting_structure": "a guess, made by putting other elements into another crystal's structure, with its cell estimated from like compounds, by learned potentials and a fit to DFT's volumes"}, "ground_state": {"method": "r²SCAN", "program": "dft", "energy_above_hull_meV_per_atom": 0, "magnetic_order": "none"}, "notes_on_the_results": {"notes": ["By Löwdin's projections, Ga1's p orbital along the axis of Vzz holds 0.77 electrons, and the two across it 0.66 each on average; Ga2's p orbital along the axis of Vzz holds 0.62 electrons, and the two across it 0.79 each on average. These counts move charge from anions to cations, so they compare only between sites with like neighbours, and to about 0.03 electron. In our tests an imbalance of under 0.2 electron followed the gradient poorly.", "Where the asymmetry is near 1, Vzz's sign and axis say little.", "The remaining notes are on the crystal's structure and ground state.", "In r²SCAN, a gap as narrow as this crystal's is often half the real one, or less."]}, "run_times": {"this_property": ["r²SCAN single point with electric field gradients (12 atoms, 147 k-points): 38 s on 4 vCPUs (Intel Xeon).", "r²SCAN single point (12 atoms, 147 k-points): 45 s on 4 vCPUs (Intel Xeon).", "Together these used 5.5 vCPU-minutes."]}}